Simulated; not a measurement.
{"material": "amorphous SiO₂/largely crystalline HfO₂ with an oxide layer of 75% Pa and 25% B", "family": "dipole layers between amorphous silica and largely crystalline hafnia", "design": {"dopant": "B", "codopant": "Pa", "share": 75}, "added_cations_1e14_per_cm2": {"B": 1.81, "Pa": 5.44}, "method": "Learned potentials made this structure. NEP89 quenched the two films, and PET-MAD relaxed them, and then, with every mass set to 25 u, melted the middle of the stack at 5000 K, held it at 3200 K for 4.5 ps, cooled it to 1400 K in 9 ps and then to 100 K, and relaxed it. r²SCAN at 500 eV (PAW, Γ point, dipole correction) then relaxed it for up to 12 steps, towards 0.12 eV/Å. Atoms tagged 0 stayed where the potentials put them, and those tagged 2 moved as one body. The undoped stacks' and crystalline oxides' values were calculated beforehand in the DFT code, with the same PAW files. A threshold shift is the vacuum step of a blank, which is the same stack with a layer of HfO₂, less this stack's.", "check_against_measurements": "This method missed its check: for six elements, differences between mean shifts were 0.32 V off, where 0.25 was allowed and predicting no change gives 0.44. That supports a large change's direction, and not its size. The other quantities are unchecked. No measured shift was compared for B. No measured shift was compared for Pa.", "limits": "There is no silicon channel, gate metal or fixed charge, and the layer was put at the interface by hand. The potentials have no explicit long-range electrostatics. PET-MAD's energies favour large dipoles more than r²SCAN's do, so it probably exaggerates differences between layers. The slab's free faces can set its gap. The melt's height is fixed by an assumed volume for each oxide, which the added thickness mostly repeats.", "note": "This is one small glass. Its step scatters from glass to glass by 0.6 to 1.2 V, depending on the layer, so only the mean of many is a prediction. A state's shares are as the DFT code divides it among the atoms, and another division would give other shares.", "zero_of_the_shifts": "The blank only adds HfO₂ to HfO₂, which should shift nothing, yet its vacuum step lies 0.26 ± 0.05 V from that of the stack with no layer, for an unknown cause. So the zero of these shifts is unsure by about that much, and those from the blank were mostly more negative than the measured ones. This layer's mean shift is negative from the blank and positive from the stack with no layer, so the calculation doesn't show which way it moves a threshold.", "threshold_shift_of_all_cells_V": {"mean": -0.244, "standard_error": 0.064, "cells": 126, "mean_from_the_stack_with_no_layer": 0.022}, "r2SCAN": {"vacuum_step_hafnia_less_silica_eV": -1.333, "slab_gap_eV": 2.863, "highest_filled_state_shares": {"Si": 0.0, "O": 0.93, "Hf": 0.03, "Pa": 0.03, "B": 0.01}, "lowest_empty_state_shares": {"Si": 0.0, "O": 0.12, "Hf": 0.0, "Pa": 0.88, "B": 0.0}, "threshold_shift_V": -0.749, "largest_force_left_eV_per_angstrom": 0.112, "dopants": {"B": {"effective_coordination_number": 2.98, "oxygen_bond_angstrom": 1.37, "share_of_its_oxygens_on_Si": 0.0, "share_of_its_oxygens_on_Hf": 0.5}, "Pa": {"effective_coordination_number": 5.31, "oxygen_bond_angstrom": 2.179, "share_of_its_oxygens_on_Si": 0.3, "share_of_its_oxygens_on_Hf": 0.41}}, "Si_O_Si_bridges": 43, "oxygens_on_one_Si": 10, "O_O_bonds": 0}, "structure_from_the_learned_potentials": {"cell_angstrom": [10.5, 10.5, 30.0], "elements": "Si Si Si O O Si O Si O O O O O Si O Si O Si O O O Si O O Si O O O O O Si Si Si O Si Si O Si O O O O Si O Si O O O O O Si Si O O O Si Si O O O Si O O Si O O O O O O O O Hf O O O Hf O O O O O O O O O O O Hf Hf O O O O Hf O Hf Hf Hf Hf Hf O O O O Hf O Hf O Hf Hf O O O O Hf O O Hf O Hf Hf Hf O O Hf Hf O Hf Hf O O O O Hf O O O O O O O O O O Pa O O Pa O O O B O O Pa O O Pa O B O O O Pa O Pa O O O", "tags": "10000010011110101010001000001111110011000001101000111111111011110110100012221221221222211111122111212121121212221121112221122111221221211122122111111111111111111111111111", "positions_angstrom": [[1.921, 7.433, 13.706], [4.351, 6.326, 9.029], [2.448, 8.462, 8.18], [2.838, 4.144, 6.34], [7.627, 9.33, 5.482], [5.653, 1.527, 7.929], [5.189, 0.687, 9.196], [7.677, 0.293, 6.177], [6.146, 0.677, 6.61], [7.04, 4.21, 11.304], [7.01, 7.966, 12.48], [4.963, 8.849, 10.586], [2.606, 8.896, 13.667], [7.079, 5.138, 6.282], [7.24, 9.829, 10.668], [1.261, 4.443, 6.59], [1.784, 4.445, 10.707], [0.442, 7.311, 6.531], [3.367, 0.884, 13.716], [1.574, 8.473, 6.797], [0.241, 3.421, 5.789], [9.214, 2.897, 6.105], [8.015, 6.412, 10.106], [8.537, 1.519, 5.446], [8.112, 7.9, 6.112], [5.745, 7.101, 8.871], [7.882, 7.853, 7.733], [10.353, 6.924, 7.982], [9.565, 4.216, 10.334], [9.303, 10.26, 12.118], [0.041, 7.681, 9.434], [8.823, 10.093, 10.614], [7.548, 6.708, 13.38], [9.021, 10.139, 14.698], [7.291, 6.694, 8.722], [4.309, 4.074, 7.018], [6.328, 9.374, 15.939], [6.194, 9.102, 11.665], [3.362, 9.729, 8.528], [4.557, 2.524, 7.331], [8.149, 4.062, 5.721], [8.451, 0.153, 7.594], [8.473, 1.536, 8.463], [9.493, 8.782, 9.935], [4.212, 10.113, 9.861], [7.405, 5.312, 7.874], [1.443, 8.47, 9.434], [3.285, 7.091, 8.094], [7.002, 2.208, 8.533], [9.685, 7.836, 5.678], [2.18, 10.373, 14.203], [8.365, 5.109, 11.049], [0.25, 6.342, 10.278], [3.485, 4.558, 12.666], [8.203, 6.853, 14.874], [9.756, 0.431, 13.494], [4.366, 0.71, 12.465], [9.094, 1.01, 9.862], [8.98, 4.828, 16.776], [4.376, 4.826, 8.453], [2.764, 5.47, 11.532], [3.885, 6.145, 10.564], [4.604, 3.46, 14.702], [0.505, 4.803, 9.766], [0.984, 4.418, 8.209], [0.85, 0.374, 13.454], [3.493, 0.353, 11.117], [9.368, 2.627, 7.703], [2.317, 10.339, 18.435], [7.318, 6.586, 5.548], [1.026, 5.926, 5.952], [5.529, 4.662, 6.093], [1.318, 9.965, 20.405], [3.799, 6.377, 22.732], [6.286, 1.131, 24.491], [3.799, 9.876, 22.733], [6.204, 2.909, 20.449], [6.329, 6.377, 22.534], [1.082, 6.373, 22.555], [0.413, 5.0, 15.023], [6.286, 4.628, 24.488], [3.487, 1.123, 24.552], [2.455, 1.219, 20.539], [8.726, 8.125, 24.554], [1.041, 4.624, 24.511], [6.286, 8.134, 24.484], [9.056, 2.87, 22.74], [2.39, 4.505, 20.323], [6.07, 6.494, 20.219], [8.028, 10.223, 16.362], [7.746, 10.261, 18.972], [5.054, 8.099, 20.948], [10.016, 6.645, 18.771], [6.328, 9.884, 22.53], [2.338, 6.374, 24.134], [10.355, 8.126, 20.902], [6.198, 9.674, 20.302], [3.459, 4.604, 18.58], [10.174, 1.122, 23.034], [9.222, 1.282, 19.137], [7.579, 9.875, 24.119], [10.37, 9.949, 19.04], [1.083, 9.875, 22.554], [7.546, 3.969, 14.688], [7.102, 6.026, 18.523], [2.338, 2.873, 24.134], [0.317, 2.495, 18.752], [10.171, 4.622, 23.037], [1.966, 6.039, 18.435], [7.579, 6.375, 24.121], [2.338, 9.874, 24.135], [9.056, 9.873, 22.738], [7.888, 2.66, 19.56], [5.628, 7.117, 16.199], [6.331, 2.873, 22.532], [1.213, 2.914, 20.498], [4.041, 8.782, 16.341], [5.37, 1.05, 20.768], [7.579, 2.871, 24.12], [3.486, 8.124, 24.551], [4.917, 4.627, 23.015], [0.904, 6.248, 20.202], [3.964, 1.122, 18.893], [1.083, 2.868, 22.552], [3.802, 2.876, 22.735], [9.111, 8.346, 19.187], [1.254, 1.246, 17.151], [3.51, 4.825, 16.613], [4.916, 8.128, 23.013], [4.919, 1.126, 23.014], [4.755, 9.636, 18.955], [1.042, 8.126, 24.511], [8.725, 4.621, 24.552], [5.554, 4.719, 20.958], [10.172, 8.124, 23.036], [9.643, 1.073, 17.072], [10.296, 1.156, 20.929], [7.483, 8.03, 20.31], [1.043, 1.126, 24.511], [8.729, 1.121, 24.553], [5.219, 2.053, 12.225], [9.056, 6.374, 22.742], [3.485, 4.626, 24.549], [4.568, 3.061, 19.381], [2.218, 8.149, 20.031], [3.083, 8.104, 18.06], [8.866, 8.456, 17.118], [1.032, 2.636, 15.665], [10.227, 6.9, 16.111], [5.491, 10.064, 12.76], [4.51, 6.326, 18.896], [2.69, 6.424, 14.721], [5.356, 8.467, 16.12], [7.373, 1.716, 16.242], [5.483, 1.333, 17.597], [6.872, 5.476, 16.512], [1.986, 6.694, 12.261], [10.415, 4.577, 20.914], [5.771, 3.893, 13.051], [1.924, 0.016, 15.77], [6.308, 2.2, 16.978], [6.146, 5.904, 13.665], [9.352, 2.011, 13.667], [8.628, 5.826, 12.504], [9.386, 3.23, 15.39], [2.745, 2.431, 17.848], [2.596, 4.293, 14.91], [1.24, 8.016, 16.902], [6.19, 3.573, 17.153], [0.398, 7.644, 14.241]]}, "structure_after_r2SCAN": {"cell_angstrom": [10.5, 10.5, 30.0], "elements": "Si Si Si O O Si O Si O O O O O Si O Si O Si O O O Si O O Si O O O O O Si Si Si O Si Si O Si O O O O Si O Si O O O O O Si Si O O O Si Si O O O Si O O Si O O O O O O O O Hf O O O Hf O O O O O O O O O O O Hf Hf O O O O Hf O Hf Hf Hf Hf Hf O O O O Hf O Hf O Hf Hf O O O O Hf O O Hf O Hf Hf Hf O O Hf Hf O Hf Hf O O O O Hf O O O O O O O O O O Pa O O Pa O O O B O O Pa O O Pa O B O O O Pa O Pa O O O", "tags": "10000010011110101010001000001111110011000001101000111111111011110110100012221221221222211111122111212121121212221121112221122111221221211122122111111111111111111111111111", "positions_angstrom": [[2.011, 7.331, 13.732], [4.351, 6.326, 9.029], [2.448, 8.462, 8.18], [2.838, 4.144, 6.34], [7.627, 9.33, 5.482], [5.653, 1.527, 7.929], [5.214, 0.664, 9.191], [7.677, 0.293, 6.177], [6.146, 0.677, 6.61], [7.115, 4.195, 11.348], [7.033, 7.962, 12.523], [4.981, 8.834, 10.598], [2.754, 8.769, 13.71], [7.079, 5.138, 6.282], [7.261, 9.802, 10.678], [1.261, 4.443, 6.59], [1.826, 4.431, 10.688], [0.442, 7.311, 6.531], [3.39, 0.828, 13.717], [1.574, 8.473, 6.797], [0.241, 3.421, 5.789], [9.214, 2.897, 6.105], [8.026, 6.404, 10.101], [8.537, 1.519, 5.446], [8.112, 7.9, 6.112], [5.745, 7.101, 8.871], [7.882, 7.853, 7.733], [10.353, 6.924, 7.982], [9.603, 4.214, 10.345], [9.325, 10.254, 12.114], [0.052, 7.676, 9.433], [8.839, 10.089, 10.612], [7.63, 6.708, 13.4], [9.05, 10.094, 14.704], [7.291, 6.694, 8.722], [4.309, 4.074, 7.018], [6.436, 9.301, 15.938], [6.218, 9.083, 11.675], [3.362, 9.729, 8.528], [4.557, 2.524, 7.331], [8.149, 4.062, 5.721], [8.451, 0.153, 7.594], [8.473, 1.536, 8.463], [9.506, 8.777, 9.933], [4.232, 10.095, 9.856], [7.405, 5.312, 7.874], [1.453, 8.462, 9.438], [3.285, 7.091, 8.094], [7.002, 2.208, 8.533], [9.685, 7.836, 5.678], [2.272, 10.24, 14.213], [8.415, 5.123, 11.05], [0.284, 6.341, 10.278], [3.572, 4.501, 12.625], [8.292, 6.821, 14.896], [9.832, 0.339, 13.502], [4.394, 0.693, 12.459], [9.09, 1.011, 9.863], [9.055, 4.808, 16.704], [4.376, 4.826, 8.453], [2.822, 5.428, 11.517], [3.917, 6.151, 10.57], [4.675, 3.546, 14.709], [0.535, 4.802, 9.764], [0.984, 4.418, 8.209], [0.914, 0.126, 13.45], [3.522, 0.35, 11.114], [9.368, 2.627, 7.703], [2.455, 10.121, 18.454], [7.318, 6.586, 5.548], [1.026, 5.926, 5.952], [5.529, 4.662, 6.093], [1.453, 9.788, 20.426], [3.955, 6.176, 22.736], [6.442, 0.929, 24.495], [3.955, 9.675, 22.737], [6.354, 2.705, 20.472], [6.484, 6.176, 22.538], [1.237, 6.172, 22.559], [0.41, 4.78, 14.919], [6.441, 4.427, 24.492], [3.643, 0.922, 24.555], [2.598, 1.019, 20.574], [8.882, 7.923, 24.558], [1.197, 4.422, 24.515], [6.442, 7.932, 24.488], [9.211, 2.669, 22.743], [2.542, 4.296, 20.286], [6.256, 6.298, 20.175], [8.145, 10.109, 16.417], [7.879, 10.058, 18.938], [5.216, 7.868, 20.919], [10.244, 6.494, 18.712], [6.484, 9.682, 22.534], [2.494, 6.173, 24.138], [10.484, 7.901, 20.896], [6.356, 9.468, 20.318], [3.61, 4.359, 18.561], [10.329, 0.92, 23.038], [9.361, 1.083, 19.15], [7.735, 9.674, 24.123], [10.491, 9.757, 19.071], [1.238, 9.674, 22.557], [7.62, 3.866, 14.742], [7.343, 6.016, 18.446], [2.493, 2.671, 24.138], [0.424, 2.318, 18.769], [10.326, 4.42, 23.041], [2.242, 5.978, 18.538], [7.735, 6.173, 24.125], [2.494, 9.673, 24.139], [9.211, 9.671, 22.741], [8.005, 2.438, 19.546], [5.734, 7.06, 16.262], [6.486, 2.672, 22.535], [1.358, 2.723, 20.498], [4.147, 8.72, 16.391], [5.528, 0.838, 20.774], [7.734, 2.67, 24.124], [3.642, 7.923, 24.554], [5.073, 4.425, 23.019], [1.074, 6.091, 20.223], [4.105, 0.922, 18.942], [1.239, 2.667, 22.556], [3.957, 2.674, 22.739], [9.254, 8.14, 19.175], [1.386, 1.088, 17.183], [3.164, 4.512, 16.619], [5.072, 7.927, 23.017], [5.074, 0.925, 23.018], [4.915, 9.441, 18.963], [1.198, 7.924, 24.515], [8.881, 4.42, 24.556], [5.774, 4.534, 20.944], [10.327, 7.923, 23.04], [9.788, 0.888, 17.088], [10.426, 0.975, 20.936], [7.658, 7.854, 20.351], [1.198, 0.924, 24.515], [8.884, 0.919, 24.557], [5.223, 2.059, 12.258], [9.212, 6.172, 22.746], [3.641, 4.424, 24.553], [4.701, 2.855, 19.443], [2.388, 8.007, 20.095], [3.256, 7.93, 18.119], [9.06, 8.338, 17.088], [1.132, 2.513, 15.728], [10.37, 6.785, 16.121], [5.527, 10.064, 12.762], [4.766, 6.03, 18.789], [2.71, 6.253, 14.727], [5.455, 8.41, 16.145], [7.524, 1.673, 16.36], [5.572, 1.212, 17.583], [6.942, 5.394, 16.495], [2.038, 6.623, 12.275], [10.582, 4.404, 20.911], [5.864, 3.862, 13.068], [2.043, -0.103, 15.776], [6.39, 2.127, 17.023], [6.252, 5.855, 13.684], [9.537, 1.941, 13.709], [8.704, 5.868, 12.483], [9.465, 3.104, 15.452], [2.859, 2.233, 17.964], [2.575, 4.12, 14.791], [1.432, 7.808, 16.886], [6.186, 3.502, 17.185], [0.489, 7.558, 14.264]]}, "run_times": ["melt and quench of 2 cells with the learned potential PET-MAD, 64 runs (170 atoms): 2,174 to 5,826 s each on 4 vCPUs (AMD EPYC, Intel Xeon).", "r²SCAN relaxation, 128 runs (170 atoms): 224 to 2,794 s each on 16 vCPUs (AMD EPYC, Intel Xeon).", "HSE06 single point, 4 runs (170 atoms): 547 to 1,471 s each on 16 vCPUs (AMD EPYC, Intel Xeon)."]}